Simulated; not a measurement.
{"formula": "Na3BrCl2", "space_group": "P-3m1", "property": "spin–orbit splittings at the band edges", "method": {"name": "r²SCAN with spin–orbit coupling", "program": "dft", "known_error": "In our tests on 11 semiconductors with no atom heavier than tellurium, r²SCAN's split-off energies were typically 5% under the measured ones (in Carrier and Wei, arXiv:cond-mat/0403409), while its gaps are usually too narrow, and its spin splittings have had only one test against measurement (Sakano et al., arXiv:1205.3005)."}, "notes": ["The bands, and so the gap, were made self-consistent with spin–orbit coupling, with no atom moved.", "The crystal has an inversion, which with time reversal keeps every level twofold, so no band's spins are split.", "The remaining notes are on the crystal's structure and ground state.", "The gap of a halide in r²SCAN is typically 25 to 35% too narrow, by our tests."], "caution": "The crystal's structure or ground state is in some doubt; see the notes after the results.", "structure": {"cell": {"a": 4.047, "c": 9.911}, "sites": [["Na", "1a", 0, 0, 0], ["Na", "2d", "1/3", "2/3", 0.3216], ["Br", "1b", 0, 0, 0.5], ["Cl", "2d", "1/3", "2/3", 0.8393]], "relaxed_in": "r²SCAN", "starting_structure": "a calculated one from the Materials Project"}, "values": {"r²SCAN_gap_without_the_coupling_eV": 5.06, "r²SCAN_gap_with_the_coupling_eV": 4.9, "valence_top_at": "Γ", "conduction_bottom_at": "Γ", "valence_spin_splitting_meV": 0, "valence_spin_splitting_coefficient_α_eV_Å": 0, "conduction_spin_splitting_meV": 0, "conduction_spin_splitting_coefficient_α_eV_Å": 0}, "ground_state": {"method": "r²SCAN", "program": "dft", "energy_above_hull_meV_per_atom": 6, "magnetic_order": "none"}, "notes_on_the_results": {"notes": ["Without the coupling, neither edge is a threefold level that lies clear of the other bands, so no split-off energy is given.", "The remaining notes are on the crystal's structure and ground state.", "Learned potentials relaxed some other structures of this formula and put them higher, and DFT didn't calculate them, so one may still be lower."]}, "run_times": {"this_property": ["r²SCAN+SOC single point with band energies (6 atoms, 72 k-points, with a search for the band edges over many further k-points): 5 s on 16 vCPUs (Intel Xeon)."]}}